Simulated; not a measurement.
{"formula": "Ba2HfO4", "space_group": "Pbam", "property": "Seebeck coefficient against doping and temperature", "of": {"carriers": "holes"}, "method": {"name": "Boltzmann equation at a constant relaxation time, on r²SCAN's bands with spin–orbit coupling", "program": "The DFT code and BoltzTraP2 26.3.1", "known_error": "In our only tests with gaps over 1 eV in r²SCAN, on three oxides and TiCoSb, whose gaps reach 2.2 eV, it fell short of all 14 measured coefficients, typically by a third. Our checks add no k-points between the lines that a note describes, so a value can occasionally be off by several times what they show, above all where many bands cross near an edge, as in a supercell."}, "notes": ["Each mass is that of one parabolic band with as many holes and the same conductivity or Seebeck coefficient.", "The values without an axis are for grains of all orientations side by side.", "While one sign of carrier conducts, the coefficient depends on how the relaxation time changes with energy, and not on its length. The second set of values has scattering in proportion to the density of states, which in doped crystals missed measurements by more, nearly always falling short, and sometimes had the wrong sign.", "Doping only moves the Fermi level in the static crystal's bands, which is crude at 10²¹ per cm³. Phonon drag and polarons are left out, and whether the crystal can be so doped or so heated isn't calculated.", "The remaining notes are on the crystal's structure and ground state.", "The gap in r²SCAN is typically 20 to 30% too narrow, by our tests."], "caution": "Some of these results are doubtful; see the notes after them.", "structure": {"cell": {"a": 6.434, "b": 10.695, "c": 3.423}, "sites": [["Ba", "4g", 0.0623, 0.3229, 0], ["Hf", "2b", 0, 0, 0.5], ["O", "4g", 0.1966, 0.0477, 0], ["O", "4h", 0.1274, 0.8236, 0.5]], "relaxed_in": "r²SCAN", "starting_structure": "a guess, made by putting other elements into a known structure and scaling its cell"}, "values": {"net_doping_per_cm3": [1e+18, 1e+19, 1e+20, 1e+21], "seebeck_coefficient_microvolt_per_K": {"300 K": [696, 499, 308, 143], "600 K": [792, 594, 396, 203], "900 K": [837, 638, 440, 244]}, "seebeck_coefficient_with_scattering_by_density_of_states_microvolt_per_K": {"300 K": [583, 385, 196, 69], "600 K": [710, 512, 316, 136], "900 K": [773, 574, 377, 186]}, "seebeck_coefficient_by_axis_microvolt_per_K": {"a": {"300 K": [681, 483, 294, 142], "600 K": [798, 600, 403, 214], "900 K": [845, 647, 448, 253]}, "b": {"300 K": [693, 496, 305, 140], "600 K": [791, 593, 395, 203], "900 K": [836, 638, 440, 244]}, "c": {"300 K": [716, 518, 326, 147], "600 K": [787, 588, 390, 193], "900 K": [829, 630, 432, 235]}}, "conductivity_over_relaxation_time_1e18_per_ohm_m_s": {"300 K": [0.012, 0.12, 1.2, 9.7], "600 K": [0.0079, 0.079, 0.78, 7.1], "900 K": [0.0057, 0.057, 0.57, 5.3]}, "conductivity_over_relaxation_time_by_axis_1e18_per_ohm_m_s": {"a": {"300 K": [0.013, 0.12, 1.2, 9.1], "600 K": [0.0079, 0.079, 0.78, 7.1], "900 K": [0.006, 0.059, 0.59, 5.6]}, "b": {"300 K": [0.012, 0.12, 1.2, 9.5], "600 K": [0.0078, 0.077, 0.77, 6.9], "900 K": [0.0056, 0.056, 0.55, 5.2]}, "c": {"300 K": [0.012, 0.12, 1.2, 11], "600 K": [0.0081, 0.081, 0.8, 7.3], "900 K": [0.0056, 0.056, 0.56, 5.2]}}, "fermi_level_below_the_valence_band_top_eV": {"300 K": [-0.14, -0.08, -0.01, 0.06], "600 K": [-0.35, -0.23, -0.11, 0.02], "900 K": [-0.59, -0.41, -0.23, -0.05]}, "conductivity_mass_in_electron_masses": {"300 K": [2.3, 2.3, 2.4, 2.9], "600 K": [3.6, 3.6, 3.6, 4.0], "900 K": [4.9, 4.9, 5.0, 5.3]}, "seebeck_mass_in_electron_masses": {"300 K": [4.8, 4.8, 5.0, 5.7], "600 K": [5.0, 5.0, 5.0, 4.9], "900 K": [4.8, 4.8, 4.8, 4.7]}, "highest_power_factor_over_relaxation_time_1e10_W_per_m_K2_s": {"300 K": 20, "600 K": 29, "900 K": 32}, "doping_at_that_power_factor_per_cm3": {"300 K": 8e+20, "600 K": 1e+21, "900 K": 1e+21}, "seebeck_coefficient_at_that_power_factor_microvolt_per_K": {"300 K": 156, "600 K": 203, "900 K": 244}, "gap_of_these_bands_eV": 3.45}, "ground_state": {"method": "r²SCAN", "program": "dft", "energy_above_hull_meV_per_atom": 143, "magnetic_order": "none"}, "notes_on_the_results": {"notes": ["The bands have a gap of 3.45 eV, against a gap of 3.45 eV without spin–orbit coupling.", "Within 0.3 eV of their top, the valence bands have maxima at a point near k = (0.23, 0, 0.5) (2 valleys), at Γ (one valley, 0.04 eV lower), at the zone-boundary point k = (0.5, 0.5, 0) (one valley, shared by 2 bands, 0.05 eV lower), at the zone-boundary point k = (0, 0.5, 0.5) (one valley, 0.08 eV lower) and further off at other points. Here k is in the reciprocal axes of the conventional cell. Valleys with a barrier of under 15 meV between them count as one. Where two bands cross, the interpolation can make the crossing look like a valley.", "The sums count the calculated bands' states within 1.2 eV of the band edges, with BoltzTraP2's limit on the Fermi function's argument (fd._FD_XMAX) set to 60. For the second set, our script finds the mean squared velocity at each energy in bins of 0.005 meV, on up to eight randomly shifted k-meshes.", "BoltzTraP2 interpolated the bands from 461 k-points that symmetry leaves distinct, and misses further points near the edges by about 1 meV. The crystal's lattice planes lie up to 10.7 Å apart, so each k-point near a band edge was put on a line of 12 across the zone, at right angles to those planes. As a check, the sums were repeated with lines of half as many, and with a Fourier series that is smoother from one line to the next, each time with other random shifts. That changes the given tables of Seebeck coefficients and conductivities by 4% or less, with a coefficient's size taken as at least 86 μV/K and at most 500.", "The highest power factor is sought among the dopings of 10¹⁷ to 10²¹ per cm³ that give the coefficient the carriers' own sign, and leave the Fermi level within 0.5 eV of the gap. At 600 and 900 K it is still rising at one of those limits.", "The remaining notes are on the crystal's structure and ground state.", "The crystal lies 143 meV per atom above another structure of this formula, one from the Materials Project in space group I4/mmm."]}, "run_times": {"this_property": ["r²SCAN+SOC single point with band energies, 3 runs (14 atoms, 48 k-points): from 21 s (bands at 40 k-points) to 48 s (bands at 147 k-points) on 16 vCPUs (AMD EPYC), summing to 93 s.", "r²SCAN+SOC single point with band energies, 2 runs (14 atoms, 48 k-points): 36 s (bands at 126 k-points) and 84 s (bands at 127 k-points) on 16 vCPUs (Intel Xeon).", "BoltzTraP2, band interpolation and Boltzmann transport, 3 runs (14 atoms, 16 bands): from 17 s (461 irreducible k-points) to 24 s (300 irreducible k-points) on 4 vCPUs (AMD EPYC), summing to 63 s.", "BoltzTraP2, band interpolation and search for valleys (14 atoms, 16 bands, 214 irreducible k-points): 3 s on 4 vCPUs (AMD EPYC).", "Together these used 61 vCPU-minutes."]}}